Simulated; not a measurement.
{"formula": "CsH3F4", "space_group": "R-3c", "property": "band gap", "method": {"name": "HSE06, without phonons or spin–orbit coupling, but for the values that name the coupling", "program": "dft"}, "notes": ["Coordinates of k are in the reciprocal axes of the conventional cell."], "structure": {"cell": {"a": 8.098, "c": 12.741}, "sites": [["Cs", "6b", 0, 0, 0], ["H", "18e", 0.176, 0, 0.25], ["F", "6a", 0, 0, 0.25], ["F", "18e", 0.2967, 0, 0.25]], "relaxed_in": "r²SCAN", "starting_structure": "a guess, made by putting other elements into another crystal's structure, and relaxing or resizing it with learned potentials"}, "values": {"band_gap_eV": 9.52, "gap_type": "direct", "valence_top_at": "Γ", "conduction_bottom_at": "Γ", "least_direct_gap_eV": 9.52, "band_gap_with_spin_orbit_eV": 9.51}, "ground_state": {"method": "r²SCAN", "program": "dft", "energy_above_hull_meV_per_atom": 0, "band_gap_eV": 8.17, "magnetic_order": "none"}, "notes_on_the_results": {"notes": ["The valence bands are as high at a point near k = (0.33, 0.33, 0), to within 0.01 eV.", "The gap with spin–orbit coupling is HSE06's, less the 0.01 eV that the coupling takes from the gap in r²SCAN on this structure."], "on_the_method": {"known_error": "In our tests on 19 halides to which it gave over 6 eV, HSE06 was 2 eV narrower than the measured gap on average."}}, "run_times": {"this_property": ["HSE06 single point with band energies (16 atoms, 3×3×3 k-mesh, bands at 5 k-points): 17 s on 16 vCPUs (Intel Xeon).", "r²SCAN+SOC single point with band energies (16 atoms, 50 k-points, with a search for the band edges over many further k-points): 6 s on 16 vCPUs (AMD EPYC).", "Together these used 6.1 vCPU-minutes.", "Of these, the runs added for a study of the band edges with spin–orbit coupling (methods run: r²SCAN+SOC) used 96 vCPU-seconds.", "A calculation may also rest on runs that weren't added for it."]}}